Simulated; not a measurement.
{"formula": "Mn13Al4Sb2Si2O28", "space_group": "C2/m", "property": "band gap and magnetic moments under pressure", "method": {"name": "r²SCAN+U (U = 1.7 eV on Mn), from cells of slightly less and more volume with the shape and atoms relaxed, at 0 K", "program": "dft", "known_error": "In our tests of r²SCAN on nine mostly stiff crystals without moments, the gap's dE/d ln V was on average 1.0 eV from the measured one and its dE/dP 7 meV per GPa, though a soft crystal's error per GPa can be many times that, and those tests say nothing of a magnet's slopes."}, "notes": ["The slopes leave out spin–orbit coupling, which can change them.", "The remaining notes are on the crystal's structure and ground state.", "In our tests on oxides of divalent Mn or Ni, the gap in r²SCAN with a U was mostly too narrow, by up to 1.8 eV.", "r²SCAN+U can choose the wrong magnetic order, or give one to a crystal that really has none."], "caution": "Some of these results are doubtful; see the notes after them.", "values": {"gap_slope_with_pressure_meV_per_GPa": null, "gap_slope_with_log_volume_eV": null, "least_direct_gap_slope_with_log_volume_eV": -0.61, "log_moment_slope_with_log_volume": 0.1, "hydrostatic_bulk_modulus_GPa": 140}, "structure": {"cell": {"a": 5.576, "b": 22.897, "c": 9.106, "beta": 100.77}, "sites": [["Mn", "2a", 0, 0, 0], ["Mn", "4g", 0, 0.2873, 0], ["Mn", "4g", 0, 0.4273, 0], ["Mn", "8j", 0.2166, 0.1455, 0.6435], ["Mn", "8j", 0.2229, 0.4297, 0.6515], ["Al", "8j", 0.2366, 0.2849, 0.6814], ["Sb", "4g", 0, 0.1411, 0], ["Si", "4i", 0.2361, 0, 0.6894], ["O", "4i", 0.0589, 0, 0.3522], ["O", "4i", 0.3129, 0, 0.8717], ["O", "8j", 0.0826, 0.2748, 0.3533], ["O", "8j", 0.1537, 0.4413, 0.3791], ["O", "8j", 0.1692, 0.1516, 0.3997], ["O", "8j", 0.1883, 0.2072, 0.1184], ["O", "8j", 0.1936, 0.0778, 0.1151], ["O", "8j", 0.2381, 0.3547, 0.1206]], "relaxed_in": "r²SCAN+U (U = 1.7 eV on Mn)", "starting_structure": "a calculated one from the Materials Project"}, "ground_state": {"method": "r²SCAN+U", "program": "dft", "energy_above_hull_meV_per_atom": 0, "band_gap_eV": 1.93, "band_gap_with_spin_orbit_eV": 1.94, "magnetic_order": "ferrimagnetic", "kind_of_order_is_decided_in_this_method": false}, "notes_on_the_results": {"notes": ["With 2% less and more volume (steps of 0.02 in ln V), and the shape and atoms relaxed, in the same magnetic order, the pressure changes by +2.95 and −2.66 GPa, which is a bulk modulus of 140 GPa. Each 1% of volume changes a by 0.25%, b by 0.23% and c by 0.49%, and the angles too.", "The r²SCAN+U gap changes by −20 meV when squeezed and by +11 meV when stretched. Those make no single slope. The squeezed side alone gives a dE/d ln V of 1.02 eV and the stretched side 0.53, and neither counts as a result.", "The least direct gap changes by +11 meV when squeezed and by −14 meV when stretched, so its dE/d ln V is −0.61 eV and its dE/dP is 4.4 meV per GPa.", "The integral of the spin density's size, which is 1.28 μB per atom, changes by −0.20% when squeezed and by +0.19% when stretched, so d ln m/d ln V is 0.10. The net moment doesn't change.", "A slope of under 1 eV in the volume is within the method's error, so even its sign is unsure.", "The remaining notes are on the crystal's structure and ground state.", "The magnetic order is undecided, since most of the net moment is that of Mn spins, alone or in chains or layers, on which the other spins' couplings largely cancel, and no order was obtained that differs only in that these alternate."]}, "run_times": {"this_property": ["r²SCAN+U relaxation in a fixed cell, 7 runs (49 atoms, 80 k-points, spin-polarised): from 4.0 min (2 steps) to 8.0 min (6 steps) on 16 vCPUs (Intel Xeon), summing to 38 min.", "r²SCAN+U single point with band energies, 3 runs (49 atoms, 80 k-points, spin-polarised): from 62 s (bands at 30 k-points) to 2.2 min (bands at 29 k-points) on 16 vCPUs, summing to 4.4 min.", "Together these used 11 vCPU-hours."]}}